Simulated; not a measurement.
{"step": "Al(C2H5)3Cl* → Al(C2H5)2Cl* + C2H5*", "face": "θ-CuAl₂(001)", "about": "Part of a network of reactions for the thermal atomic layer deposition of CuAl2 on itself. The slab was cut from the crystal at rev-vdW-DF2's lattice (a = 6.044, c = 4.870 Å), and is 7.1 Å thick, with its lowest 55% of atoms held and Al outermost. In rev-vdW-DF2 it had the lowest surface energy of 29 endings of 9 low-index faces that aren't polar, each in its smallest cell, at chemical potentials midway between those of the film's equilibria with its two neighbouring solids. In rev-vdW-DF2's tests of this slab with Cl, CO and an adatom, a finer k-mesh than the energies' moved an energy of adsorption by up to 0.07 eV (5.8%), a wider cell (where the site was the same) by 0.02 eV (1.8%), and more held layers by 0.10 eV (8.0%), where the percentages are of those energies' mean size. The film is taken to be this form of the crystal, though it may grow in another, or be amorphous.", "method": "Plane-wave PAW DFT in our DFT code. rev-vdW-DF2 made the structures and vibrations, from starts that learned potentials proposed, and r²SCAN+rVV10, optB88-vdW and RPBE are single points on those structures. optB88-vdW is close kin to rev-vdW-DF2, so their agreement shows little, and RPBE has no dispersion, so it binds large fragments too weakly. A star marks what is adsorbed. Each fragment is alone in its cell on a clean face, where a film that grows is crowded and rough. Energies are electronic, with no zero-point energy unless they say so. The slab is Al64Cu24, with its lowest 48 atoms held, in a cell of 1.46 nm² by 27.5 Å, with a dipole correction. Its k-mesh is 3×3 for structures and 3×3 for energies, which are extrapolated from a Gaussian smearing of 0.2 eV. Each energy had a search for lower electronic states. rev-vdW-DF2's also tested for a magnet, and the other methods have spin only where it found one. Wavenumbers are with the slab held still, so by the reduced mass the stretch of a bond to one of its atoms is too low, by up to about half where that atom is much the lighter. Reactants and products are each at their lowest found, and apart, from runs that aren't among those timed here. Atoms count as bonded within 1.22 times the sum of their covalent radii plus 0.1 Å, and hollows of different stacking aren't told apart.", "search": "The learned potential PET-MAD began 18 scans and 40 guesses with the bonds half made, and refined the lowest, which it also tried at 24 other places. Another learned potential climbed from 32 copies of the lowest tops. DFT tried 4 of the lowest paths, and a lower one may exist. Moves between sites and conformers are taken to be faster than the step. One calculator jumped between all these structures, which is the likely cause of any warning on its trajectory's energy.", "known_errors": ["Against 15 barriers of small molecules on Ru, Rh, Ir and NiAl, derived from measurements (three are those of functionals that match molecular beams, one of them RPBE), the mean absolute error was 0.41 eV (46% of the mean size) in rev-vdW-DF2, 0.50 (55%) in r²SCAN+rVV10, 0.35 (39%) in optB88-vdW and 0.16 (18%) in RPBE. On average rev-vdW-DF2 put the 7 from the gas 0.56 eV (77%) too low, the 5 splittings on the surface 0.29 eV (31%) too low and the 3 recombinations 0.28 eV (22%) too high. In rev-vdW-DF2, 29 differences between them of over 0.2 eV (0.87 on average) were 58% off, and 86% had the right sign. So rev-vdW-DF2 missed our pass mark (0.2 eV and 25%, with differences under 50% off and 85% right in sign). RPBE met it. Trends between faces are barely tested. No measured case had a halogen, a precursor or a large ligand, or was on Mo or a silicide.", "In all 26 whole reactions that were checked against tabulated enthalpies (of metal halides, carbonyls and RuO₄), all four methods put the way from the gaseous precursor to the film too far uphill, by a mean 1.6 to 1.9 eV a molecule (47% to 57% of the mean size). Their spread doesn't show this error, and how it's shared among the steps is unknown.", "A random 162 steps were searched again on PET-MAD alone, about three times as hard and from another seed. In rev-vdW-DF2 its top was over 0.1 eV lower (about 14% of a typical barrier) in 24, and that much higher in 11. Only 10 of the lower ones were converged saddles that lead to the products, and those were at most 0.5 eV lower.", "As a test of the program alone, VASP made r²SCAN+rVV10 single points on the same structures for 1099 steps of smaller fragments without spin. Its barriers differed from our DFT code's by a mean 0.004 eV (0.6% of their mean size), and by at most 0.03."], "outcome": "The top is a saddle that was converged on DFT's forces, with a negative curvature along its mode. DFT relaxations from its two sides gave the structures before and after it. Those could stop at 0.05 eV/Å, so either may be a shelf and no true minimum.", "top_above_the_reactants_eV": {"rev-vdW-DF2": 0.36, "r²SCAN+rVV10": 0.41, "optB88-vdW": 0.37, "RPBE": 0.38, "range": "0.05 eV, 13% of their mean size (0.05 eV without RPBE)"}, "reaction_energy_eV": {"rev-vdW-DF2": -0.54, "r²SCAN+rVV10": -0.57, "optB88-vdW": -0.51, "RPBE": -0.5, "range": "0.07 eV, 13% of their mean size (0.06 eV without RPBE)", "signs": "agree"}, "rates": {"about": "By transition-state theory, at kT/h over the highest in free energy of the top and the two sides, with no tunnelling, diffusion or count of equivalent paths. Where two fragments meet, a constant is per site, and is to be multiplied by both coverages. The adsorbate's atoms vibrate harmonically on a rigid slab, with imaginary modes and those under 50 cm⁻¹ raised to that, which understates the entropy of what is loosely bound.", "°C": [200, 300, 400], "forward": {"rev-vdW-DF2_zero_point_change_to_the_top_eV": 0.01, "rev-vdW-DF2_prefactor_over_the_top_at_300_°C_per_s": "2.3e+12", "log10_rate_constant_per_s": {"rev-vdW-DF2": [8.4, 9.1, 9.6], "r²SCAN+rVV10": [7.9, 8.7, 9.2], "optB88-vdW": [8.3, 9.0, 9.5], "RPBE": [8.2, 8.9, 9.4], "range": [0.5, 0.4, 0.4], "range_without_RPBE": [0.5, 0.4, 0.4]}}, "backward": {"rev-vdW-DF2_zero_point_change_to_the_top_eV": 0.0, "rev-vdW-DF2_prefactor_over_the_top_at_300_°C_per_s": "1.2e+12", "log10_rate_constant_per_s": {"rev-vdW-DF2": [2.5, 4.2, 5.3], "r²SCAN+rVV10": [1.7, 3.5, 4.7], "optB88-vdW": [2.6, 4.3, 5.4], "RPBE": [2.6, 4.3, 5.4], "range": [0.9, 0.8, 0.7], "range_without_RPBE": [0.9, 0.8, 0.7]}}}, "in_rev-vdW-DF2": {"apart": {"Al(C2H5)3Cl*": "Cl to 1 Al", "Al(C2H5)2Cl*": "Al to 2 Al; Cl to 1 Al", "C2H5*": "C to 1 Al"}, "along_the_path": {"before": {"eV_against_the_top_on_the_structures_mesh": -0.42, "parting_Al1–C9_Å": 2.27, "bonded": "C to 1 Al; Cl to 1 Al"}, "top": {"eV_against_the_top_on_the_structures_mesh": 0.0, "parting_Al1–C9_Å": 3.13, "bonded": "C to 1 Al; Cl to 1 Al"}, "after": {"eV_against_the_top_on_the_structures_mesh": -0.71, "parting_Al1–C9_Å": 4.46, "bonded": "Al to 1 Al; C to 1 Al; Cl to 1 Al"}}, "at_the_top": {"bonds_to_the_slab_Å": {"C9–Al(s)": [2.02], "Cl23–Al(s)": [2.55]}, "own_bonds_Å": {"Al1–C2": 1.98, "C2–C5": 1.54, "C9–C12": 1.53, "Al1–C16": 1.97, "C16–C19": 1.53, "Al1–Cl23": 2.25}, "bader_charge_e": -0.96, "bader_charges_e": {"Al1": 2.13, "C2": -0.68, "C5": 0.02, "C9": -0.61, "C12": 0.03, "C16": -0.66, "C19": 0.04, "Cl23": -0.88}, "work_function_eV": {"clean": 4.06, "with_it": 3.91}, "largest_move_of_a_slab_atom_Å": 0.41, "wavenumbers_cm-1": "55i 19 32 44 57 61 72 82 90 109 110 122 134 149 200 211 225 227 256 286 337 457 538 580 600 632 639 862 890 901 907 924 939 958 989 998 1098 1156 1180 1197 1198 1214 1349 1361 1367 1367 1386 1396 1423 1438 1439 1449 1449 1455 2726 2893 2895 2901 2916 2932 2935 2935 2943 2958 2967 2970 2978 2985 3001", "structure_Å": "Al1 0.00 0.00 3.39; C2 -0.60 1.87 3.20; H3 0.13 2.49 3.74; H4 -0.59 2.25 2.16; C5 -2.00 2.03 3.82; H6 -2.33 3.09 3.82; H7 -2.76 1.46 3.27; H8 -2.03 1.69 4.87; C9 2.12 -2.05 2.35; H10 1.88 -0.97 2.42; H11 1.27 -2.61 2.78; C12 3.40 -2.34 3.13; H13 3.31 -2.08 4.20; H14 4.25 -1.76 2.73; H15 3.68 -3.40 3.07; C16 0.78 -0.53 5.12; H17 1.87 -0.32 5.09; H18 0.37 0.22 5.83; C19 0.52 -1.94 5.64; H20 0.92 -2.71 4.96; H21 -0.56 -2.15 5.74; H22 0.97 -2.11 6.63; Cl23 -1.44 -1.56 2.63; Al(s) 2.17 -2.41 0.36; Al(s) -0.82 -1.38 0.16"}}, "run_times": ["a search for a fragment's poses with the learned potential PET-MAD (111 atoms): 1,169 s on 16 vCPUs (AMD EPYC).", "a search for a step's saddles with the learned potential PET-MAD (111 atoms): 2,594 s on 16 vCPUs (AMD EPYC).", "rev-vdW-DF2 search for a saddle and its ends in our DFT code, with the learned potential PET-MAD choosing the steps, 2 runs (111 atoms): 884 to 1,805 s each on 16 vCPUs (AMD EPYC).", "rev-vdW-DF2 relaxation of a slab in our DFT code (88 atoms): 45 s on 16 vCPUs (AMD EPYC).", "rev-vdW-DF2 single point on a slab in our DFT code, with a search for lower electronic states, 3 runs (88 to 111 atoms): 40 to 265 s each on 16 vCPUs (AMD EPYC).", "r²SCAN+rVV10 single point on a slab in our DFT code, with a search for lower electronic states, 2 runs (88 to 111 atoms): 124 to 146 s each on 16 vCPUs (AMD EPYC).", "optB88-vdW single point on a slab in our DFT code, with a search for lower electronic states, 2 runs (88 to 111 atoms): 56 to 76 s each on 16 vCPUs (AMD EPYC).", "RPBE single point on a slab in our DFT code, with a search for lower electronic states, 2 runs (88 to 111 atoms): 32 to 47 s each on 16 vCPUs (AMD EPYC).", "searches for saddles and their ends with a learned potential, and not DFT (111 atoms): 37 s on one shared H100.", "rev-vdW-DF2 force constants of an adsorbate by finite differences in our DFT code, 4 runs (111 atoms): 723 to 1,048 s each on 16 vCPUs (AMD EPYC)."]}